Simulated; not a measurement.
{"formula": "KNa2TiF6", "space_group": "P1", "property": "magnetic ground state among collinear orders", "method": {"name": "r²SCAN+U (U = 1.4 eV on Ti)", "program": "dft", "known_error": "On oxides and halides with a U in our tests, it told rightly whether a magnet has a net moment or is an antiferromagnet in 158 of 184, missed measured ordered moments by 0.3 μB on average, and gave an order to 10 of 11 that really have none. Its competing phases and elements may have used any of our builds. Put on one zero, their energies agreed within 0.13 meV per atom in nine of ten, but about one magnetic run in fifty ended in another state."}, "notes": ["The moments are spins alone, and a site's is that within a sphere whose radius is about 0.4 of its atom's shortest bond.", "In our tests on five chlorides and bromides, the gap in r²SCAN with a U was up to 1.5 eV too narrow. We have tested no fluoride, whose gap may be several eV too narrow.", "A U can give moments to a compound with one d electron that really has none, as it does the metal SrVO₃, and VO₂, whose ions really pair.", "With a U, an order of the d orbitals can distort a crystal far more than it really does."], "caution": "Some of these results are doubtful; see the notes after them.", "values": {"magnetic_order": "ferromagnetic", "kind_of_order_is_decided_in_this_method": false, "net_moment_μB_per_formula_unit": 1.0, "magnetisation_T": 0.079, "site_moments_μB": {"Ti": 0.72}}, "structure": {"cell": {"a": 5.747, "b": 5.771, "c": 6.089, "alpha": 61.83, "beta": 89.45, "gamma": 60.27}, "sites": [["K", "1a", 0, 0, 0], ["Na", "1a", 0.276, 0.441, 0.8351], ["Na", "1a", 0.7893, 0.4246, 0.377], ["Ti", "1a", 0.4827, 0.038, 0.4439], ["F", "1a", 0.1167, 0.4502, 0.1997], ["F", "1a", 0.2521, 0.9092, 0.635], ["F", "1a", 0.4376, 0.9239, 0.1911], ["F", "1a", 0.562, 0.2026, 0.6408], ["F", "1a", 0.6457, 0.2376, 0.2033], ["F", "1a", 0.8417, 0.6018, 0.645]], "relaxed_in": "r²SCAN+U (U = 1.4 eV on Ti)", "starting_structure": "a calculated one from the Alexandria database"}, "ground_state": {"method": "r²SCAN+U", "program": "dft", "energy_above_hull_meV_per_atom": 45}, "notes_on_the_results": {"notes": ["The lowest orders that were compared lie within 1 meV per magnetic atom of each other, so in this method the crystal would order only below about 10 K, if at all, unless other pairs of spins couple more strongly.", "The crystal's relaxation began in space group R3 with 10 atoms in the primitive cell, and didn't keep that symmetry.", "The magnetic order is undecided, since the lowest states are too close to rank with confidence. One of them has opposed spins and no net moment, and the values are for another.", "This is the lowest state found from nine collinear starts. With the full k-points, and relaxed only where that promised a gain, the best other state, in which the share of Ti–Ti pairs that are opposed is all at 5.75 Å, half at 5.78 Å, half at 6.09 Å and all at 6.16 Å, lies within 0.1 meV per Ti of it.", "The electrons with a U may settle in several states, and this is the lowest that a search found in this cell. The orbitals with a U have less symmetry than the starting structure, and the atoms were free to follow."]}}